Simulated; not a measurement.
{"formula": "TaFe3", "space_group": "Fm-3m", "property": "magnetic ground state among collinear orders", "method": {"name": "r²SCAN", "program": "dft", "known_error": "On metals of V to Ni other than oxides and halides in our tests, it told rightly whether a magnet has a net moment or is an antiferromagnet in 82 of 96, made strong magnets' net moments 14% too large on average, and gave moments to 13 of 22 that have no magnetic order. Its competing phases and elements may have used any of our builds. Put on one zero, their energies agreed within 0.13 meV per atom in nine of ten, but about one magnetic run in fifty ended in another state."}, "notes": ["The moments are spins alone, and a site's is that within a sphere whose radius is about 0.4 of its atom's shortest bond.", "A label such as Fe1 counts that element's sites, in the structure's order.", "The values with spin–orbit coupling rest on a further run, with no atom moved and the spins started along c. All the others leave it out.", "The polarisation is averaged over about 0.1 eV.", "Moments that are too large can reverse the polarisation's sign, as they do in iron.", "r²SCAN puts the magnetic metals Cr, Fe and Co too low in energy beside many of their compounds, so one that has been made can seem unstable, most of all where that element is among its competing phases.", "In our tests r²SCAN made most magnetic metals' net moments too large, a few by over half. A weak moment can be several times too large, and even a large one may not be real."], "caution": "Some of these results are doubtful; see the notes after them.", "structure": {"cell": {"a": 5.915}, "sites": [["Ta", "4a", 0, 0, 0], ["Fe", "4b", 0.5, 0.5, 0.5], ["Fe", "8c", 0.25, 0.25, 0.25]], "relaxed_in": "r²SCAN", "starting_structure": "a calculated one from the Open Quantum Materials Database"}, "values": {"magnetic_order": "ferrimagnetic", "kind_of_order_is_decided_in_this_method": true, "net_moment_μB_per_formula_unit": 5.77, "magnetisation_T": 1.3, "site_moments_μB": {"Ta": -0.53, "Fe1": 2.85, "Fe2": 2.09}, "spin_polarisation_at_fermi_level_percent": 28, "with_spin_orbit": {"sizes_of_spin_moments_μB": {"Ta": 0.52, "Fe": {"from": 2.08, "to": 2.85}}, "net_spin_moment_μB_per_formula_unit": 5.77}, "without_it_on_the_same_k_points": {"sizes_of_spin_moments_μB": {"Ta": 0.53, "Fe": {"from": 2.09, "to": 2.85}}, "net_spin_moment_μB_per_formula_unit": 5.76}, "list_of_orders": [{"order": "parallel spins on Fe1 and Fe2 with Ta opposed", "energy_meV_per_magnetic_atom": 0}, {"order": "spins opposed in 1/4 of the Fe1–Fe2 pairs at 2.56 Å and 1/3 of the Fe2–Fe2 pairs at 2.96 Å", "energy_meV_per_magnetic_atom": 134}, {"order": "spins opposed in 1/4 of the Fe1–Fe2 pairs at 2.56 Å and half of the Fe2–Fe2 pairs at 2.96 Å", "energy_meV_per_magnetic_atom": 161}]}, "ground_state": {"method": "r²SCAN", "program": "dft", "energy_above_hull_meV_per_atom": 48}, "notes_on_the_results": {"notes": ["By their coarse meshes of k-points, the list's energies can be several meV off.", "Another structure of this formula, one built by analogy with a form of Ta₃MnFe₈, in space group R3m, lies 47 meV per atom below the crystal.", "This is the lowest state found from 15 collinear starts. The list's distances and energies, per Fe, are from rougher runs with fewer k-points, on the structure relaxed from parallel spins. With the two compared states relaxed and with the full k-points, the best other state of short period whose large spins aren't parallel (spins opposed in 1/4 of the Fe1–Fe2 pairs at 2.56 Å and half of Fe2–Fe2 at 2.96 Å) lies 158 meV per Fe higher. An order that turns over less often, as with two layers up and two down, or unevenly, as with one spin in four, lies closer to parallel spins, at +122 meV per Fe with the full k-points, but isn't counted as the best other state. The list leaves out further states, from +271 up."]}}